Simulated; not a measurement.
{"material": "amorphous Si₇₁B₂₀Al₉ oxynitride with 20% N", "family": "silicate glasses and oxynitrides", "design": {"base": "Si", "second": "Al", "second_percent": 9, "third": "B", "third_percent": 20, "fourth": null, "fourth_percent": 0, "nitrogen": 20}, "nominal_atomic_percent": {"Al": 3.35, "B": 7.45, "N": 12.55, "O": 50.22, "Si": 26.43}, "method": "One cell of this glass, which learned potentials quenched from the melt and DFT then relaxed. One cell's values scatter about the glass's. Springs kept the hot anions from pairing. So fast a quench leaves more disorder than a real glass has, and the composition may really crystallise or unmix. VASP then calculated the cells in r²SCAN+rVV10 at one k-point, without spin. A cell counts as relaxed if no force is over 0.15 eV/Å. A learned potential proposes how the ions follow a strain or a field, and directions in which it slides are pinned. That can leave one cell's modulus a fifth too high. The moduli are Voigt's averages, an upper bound. Neighbours are counted within 1.32 times the cation's usual distance to its three nearest anions, and their means are over the cations. The mean bond length averages each kind of bond's median. The formation energy is from the elements' crystals and molecules, whose runs had their own cutoff and k-meshes, with no correction. The electrons' responses are plain r²SCAN's. The spectrum is of independent electrons on a finer mesh, with the empty bands raised by HSE06's shift. Tauc's line is fitted where α is 30,000 to 200,000 per cm, and no gap is given where it ends well below the cells' lowest transitions. The index is at 633 nm, from ε∞ in a finite field, with that spectrum's dispersion.", "check_against_measurements": {"summary": "Against measurements on dense films and bulk glasses of oxides and oxynitrides, this method's mean error, and its root-mean-square error in a change, were: density 1% low and 5% (45 cases); Young's modulus 18% low and 21% (29 cases); index 1% high and 3% (34 cases); dielectric constant κ 3% low and 37% (76 cases); Tauc gap 13% low and 23% (31 cases, and 1 with no value). Over amorphous materials of all sorts, they were 1% high and 2% for 50 bond lengths, and 1% high and 13% for 53 coordination numbers. No formation energy or thermal conductivity was compared.", "properties": {"density": {"bar": "met", "least_change_taken_as_resolved": "12%"}, "Young's modulus": {"bar": "missed, with an error in a change of 21% (23% among films), against a bar of 11% and 64% for predicting no change", "least_change_taken_as_resolved": "26%"}, "refractive index": {"bar": "missed, with an error in a change of 4.1% among films, against a bar of 3.5% and 19% for predicting no change", "least_change_taken_as_resolved": "7%"}, "dielectric constant κ": {"bar": "missed, with an error in a change of 37% (45% among films), against a bar of 15% and 90% for predicting no change", "least_change_taken_as_resolved": "45%"}, "Tauc gap": {"bar": "missed, with an error in a change of 23%, against a bar of 9% and 39% for predicting no change", "least_change_taken_as_resolved": "26%"}, "mean bond length": {"bar": "missed, with an error in a change of 2.7% among films, against a bar of 2% and 22% for predicting no change", "least_change_taken_as_resolved": "4%"}, "mean coordination number": {"bar": "missed, with an error in a change of 13% (15% among films), against a bar of 10% and 69% for predicting no change", "least_change_taken_as_resolved": "17%"}}}, "caution": "Some of these results are doubtful; see the notes after them.", "atoms_in_the_cell": {"Al": 4, "B": 8, "N": 12, "O": 52, "Si": 26}, "density_g_per_cm3": 2.317, "youngs_modulus_gpa": 92.261, "mean_coordination": 3.789, "mean_bond_length_angstrom": 1.623, "formation_energy_ev_per_atom": -2.483, "bulk_modulus_gpa": 58.659, "shear_modulus_gpa": 37.266, "failures": [], "structure_from_the_learned_potential": {"cubic_cell_side_angstrom": 11.123, "positions_angstrom": {"Al": [[9.947, 0.559, 8.963], [8.669, 6.794, 6.098], [8.167, 8.652, 2.311], [4.276, 1.183, 2.435]], "B": [[2.76, 9.765, 6.429], [7.836, 6.044, 10.823], [4.589, 5.213, 4.893], [10.626, 5.127, 5.537], [3.87, 9.059, 7.781], [10.153, 9.091, 6.705], [2.718, 2.757, 9.417], [6.671, 4.112, 3.979]], "N": [[9.083, 7.339, 3.047], [8.183, 1.709, 2.933], [7.728, 4.519, 3.042], [9.991, 10.018, 5.458], [10.766, 3.874, 5.744], [3.815, 8.795, 6.331], [10.366, 6.422, 5.289], [1.774, 3.419, 8.845], [8.665, 6.653, 9.751], [7.355, 0.18, 5.143], [2.684, 9.917, 7.869], [0.604, 0.177, 3.567]], "O": [[0.223, 8.509, 3.669], [1.26, 4.215, 1.185], [3.714, 8.197, 3.529], [8.56, 8.616, 0.521], [10.779, 3.17, 10.504], [4.844, 8.758, 8.689], [2.665, 1.738, 4.92], [1.427, 9.039, 9.957], [9.134, 1.704, 5.634], [8.076, 4.105, 9.417], [1.612, 3.742, 3.701], [8.784, 1.535, 9.84], [7.105, 10.098, 2.767], [9.445, 10.188, 2.747], [5.889, 8.926, 4.73], [8.361, 5.548, 7.244], [2.258, 8.073, 1.24], [0.13, 5.886, 2.841], [5.07, 0.252, 3.711], [4.025, 2.8, 3.02], [0.114, 9.159, 7.528], [5.233, 1.381, 1.006], [5.571, 8.606, 0.164], [6.25, 2.171, 9.822], [10.417, 2.434, 8.005], [4.559, 6.493, 5.344], [10.539, 4.961, 8.671], [0.663, 10.108, 1.147], [0.628, 1.582, 1.209], [8.927, 0.043, 7.601], [2.108, 10.363, 5.43], [6.805, 3.023, 4.825], [3.674, 4.271, 5.237], [4.411, 6.658, 1.392], [0.452, 1.22, 6.075], [0.567, 0.27, 8.863], [8.701, 6.005, 0.81], [7.131, 9.805, 9.691], [7.461, 6.505, 4.85], [7.733, 3.106, 0.63], [6.484, 6.087, 10.985], [6.78, 7.32, 2.237], [10.018, 3.42, 1.897], [9.093, 8.284, 6.886], [9.763, 10.167, 9.952], [2.823, 0.341, 1.999], [10.995, 7.625, 0.329], [2.626, 5.929, 2.873], [4.841, 10.964, 10.074], [5.593, 4.907, 4.0], [8.091, 0.012, 0.705], [3.677, 2.144, 10.015]], "Si": [[9.499, 7.244, 0.011], [1.397, 4.925, 2.636], [6.206, 10.411, 4.2], [1.484, 0.657, 4.975], [1.138, 9.929, 8.6], [8.939, 5.304, 8.692], [0.134, 3.535, 8.995], [1.075, 8.757, 0.367], [0.135, 3.074, 0.902], [10.582, 7.053, 3.723], [10.691, 9.983, 3.908], [8.389, 10.028, 10.656], [8.822, 11.096, 6.051], [5.801, 7.167, 0.867], [8.252, 0.152, 2.275], [8.427, 3.275, 2.055], [7.758, 2.683, 10.168], [1.249, 0.283, 1.949], [3.212, 7.295, 2.272], [10.557, 2.414, 6.367], [5.552, 9.538, 9.931], [5.046, 1.385, 10.56], [3.043, 3.151, 4.218], [7.77, 1.763, 4.602], [4.498, 8.062, 4.971], [7.778, 6.266, 3.293]]}}, "structure_relaxed_by_dft": {"cubic_cell_side_angstrom": 11.131, "positions_angstrom": {"Al": [[9.946, 0.567, 8.967], [8.674, 6.792, 6.11], [8.178, 8.665, 2.316], [4.283, 1.171, 2.433]], "B": [[2.752, 9.771, 6.436], [7.848, 6.025, 10.836], [4.583, 5.221, 4.879], [10.633, 5.126, 5.54], [3.872, 9.076, 7.787], [10.162, 9.096, 6.718], [2.719, 2.754, 9.43], [6.676, 4.122, 3.981]], "N": [[9.095, 7.346, 3.048], [8.194, 1.714, 2.942], [7.735, 4.525, 3.047], [9.993, 10.024, 5.463], [10.8, 3.865, 5.704], [3.828, 8.816, 6.33], [10.367, 6.422, 5.3], [1.783, 3.402, 8.825], [8.69, 6.65, 9.769], [7.362, 0.178, 5.141], [2.676, 9.92, 7.876], [0.601, 0.177, 3.569]], "O": [[0.227, 8.508, 3.681], [1.254, 4.234, 1.168], [3.713, 8.207, 3.533], [8.561, 8.625, 0.523], [10.805, 3.149, 10.504], [4.843, 8.774, 8.701], [2.66, 1.736, 4.921], [1.417, 9.059, 9.975], [9.137, 1.707, 5.639], [8.082, 4.132, 9.456], [1.608, 3.729, 3.673], [8.789, 1.55, 9.841], [7.115, 10.112, 2.764], [9.453, 10.191, 2.756], [5.904, 8.926, 4.716], [8.394, 5.536, 7.25], [2.257, 8.087, 1.243], [0.127, 5.884, 2.855], [5.079, 0.253, 3.71], [4.023, 2.79, 3.009], [0.117, 9.182, 7.539], [5.251, 1.374, 1.015], [5.578, 8.623, 0.169], [6.248, 2.186, 9.832], [10.417, 2.44, 7.999], [4.556, 6.5, 5.339], [10.56, 4.951, 8.685], [0.652, 10.119, 1.159], [0.645, 1.59, 1.214], [8.933, 0.043, 7.606], [2.088, 10.367, 5.44], [6.817, 3.032, 4.834], [3.662, 4.274, 5.215], [4.415, 6.675, 1.391], [0.444, 1.223, 6.077], [0.56, 0.287, 8.878], [8.713, 5.998, 0.827], [7.137, 9.816, 9.698], [7.472, 6.518, 4.857], [7.737, 3.103, 0.64], [6.497, 6.092, 11.006], [6.79, 7.335, 2.238], [10.03, 3.416, 1.893], [9.106, 8.281, 6.892], [9.771, 10.181, 9.953], [2.83, 0.331, 2.0], [10.996, 7.64, 0.35], [2.624, 5.937, 2.869], [4.847, 10.981, 10.084], [5.595, 4.916, 3.994], [8.11, 0.015, 0.704], [3.667, 2.154, 10.066]], "Si": [[9.502, 7.248, 0.021], [1.396, 4.932, 2.628], [6.213, 10.414, 4.194], [1.477, 0.652, 4.98], [1.139, 9.949, 8.614], [8.962, 5.315, 8.709], [0.144, 3.521, 8.994], [1.069, 8.77, 0.376], [0.14, 3.076, 0.899], [10.586, 7.054, 3.735], [10.703, 9.987, 3.917], [8.398, 10.035, 10.664], [8.826, 11.1, 6.056], [5.811, 7.178, 0.868], [8.27, 0.16, 2.276], [8.437, 3.279, 2.063], [7.761, 2.696, 10.184], [1.251, 0.283, 1.957], [3.214, 7.306, 2.273], [10.563, 2.422, 6.36], [5.556, 9.548, 9.94], [5.049, 1.392, 10.577], [3.037, 3.144, 4.204], [7.772, 1.766, 4.608], [4.504, 8.073, 4.977], [7.79, 6.274, 3.296]]}}, "notes_on_the_results": {"known_limit": "Over the 6 cells of amorphous Si₇₁B₂₀Al₉ oxynitride with 20% N, 8 of the 45 B atoms have only two neighbours. The learned potential's fast quench often leaves such atoms, so boron's coordination here, and the properties that depend on it, needn't be a real glass's."}, "run_times": ["melt and quench on the learned potential PET-MAD-S 1.6 (with VASP's single points, to correct its pressure), 6 runs (97 to 102 atoms): 5,637 to 6,289 s each on 4 vCPUs (AMD EPYC).", "r²SCAN+rVV10 relaxation in VASP, 6 runs (97 to 102 atoms): 391 to 486 s each on 16 vCPUs (AMD EPYC, Intel Xeon).", "r²SCAN response to a field in VASP, 4 runs (97 to 102 atoms): 910 to 1,574 s each on 16 vCPUs (AMD EPYC, Intel Xeon).", "r²SCAN+rVV10 force constants in VASP, 4 runs (97 to 102 atoms): 367 to 844 s each on 16 vCPUs (AMD EPYC, Intel Xeon).", "r²SCAN+rVV10 elastic constants in VASP, 6 runs (97 to 102 atoms): 549 to 1,140 s each on 16 vCPUs (AMD EPYC, Intel Xeon).", "HSE06 levels in VASP, 4 runs (97 to 102 atoms): 89 to 157 s each on 16 vCPUs (AMD EPYC, Intel Xeon).", "r²SCAN optical spectrum in VASP, 4 runs (97 to 102 atoms): 357 to 604 s each on 16 vCPUs (AMD EPYC, Intel Xeon).", "r²SCAN response to a field in VASP (again, by damped steps, as the Born charges had missed their sum rule), 2 runs (97 to 102 atoms): 844 to 2,938 s each on 16 vCPUs (AMD EPYC, Intel Xeon)."]}